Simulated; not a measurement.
{"formula": "Y2Rh3Al5", "space_group": "Cmc2_1", "property": "orbital make-up of the electronic states", "method": {"name": "r²SCAN, with Löwdin's projections of the states", "program": "our DFT code", "known_error": "In our tests on 61 crystals, our DFT code and VASP agreed within 0.05 eV on a centre and 1 point on a share nine times in ten, but another choice of orbitals often changes a share by 10 to 60% of itself, and typically moves a centre by 0.1 eV, or by 0.3 for an early metal's d and 0.7 for a metal's p."}, "notes": ["Our DFT code projects the states on free atoms' orbitals, made orthogonal by Löwdin's method, and our own script averages over energy, so counts and shares are approximate.", "A shell's centre is the mean energy of the middle 80% of its filled states, over all its element's atoms, and its marks are the means around their 10% and 90% points. Its count includes its share of the bonds, so a formally empty shell has one too.", "Energies are from the Fermi level, and states are counted down to −12 eV, or −17 for Y 4d and Al 3p. A shell may have gaps between its marks, so its centre is a mean and needn't be a level. Weight in a distant band can pull a mark far out, and the centre too.", "Densities of states are of both spins, and are converged to about 5%, except beside narrow peaks and in dips. Those at the Fermi level are averaged over about 0.1 eV, so beside a steep edge they take in its tail.", "The rest of the states lies in shells that aren't named, such as most elements' outer s, or in no orbital, as between the atoms. Most metals' empty p shells aren't projected on, so their neighbours' counts and shares take in part of that weight.", "The d shell of Y is wide enough to take in part of the neighbours' states, so its weight in the filled states and at the Fermi level can be too high."], "values": {"filled_shells": {"Y 4d": {"electrons_per_atom": 2.1, "centre_eV": -2.6, "lower_mark_eV": -5.8, "upper_mark_eV": -0.3}, "Rh 4d": {"electrons_per_atom": 8.5, "centre_eV": -2.75, "lower_mark_eV": -4.3, "upper_mark_eV": -1.4}, "Al 3p": {"electrons_per_atom": 2.0, "centre_eV": -3.09, "lower_mark_eV": -6.4, "upper_mark_eV": -0.5}}, "states_at_the_fermi_level_per_eV_per_atom": 0.48, "mean_states_per_eV_per_atom_in_ranges_from_the_fermi_level": {"−1.5 to 0 eV": 0.51, "−0.3 to 0 eV": 0.52, "0 to 0.3 eV": 0.51, "0 to 1.5 eV": 0.43}, "shares_at_the_fermi_level_percent": {"Al 3p": 40, "Y 4d": 26, "Rh 4d": 24, "the rest": 11}, "states_at_the_fermi_level_per_eV_per_atom_of_its_element": {"Y 4d": 0.62, "Rh 4d": 0.38, "Al 3p": 0.39}}, "structure": {"cell": {"a": 4.237, "b": 24.727, "c": 6.751}, "sites": [["Y", "4a", 0, 0.0236, 0], ["Y", "4a", 0, 0.3248, 0.0705], ["Rh", "4a", 0, 0.1091, 0.755], ["Rh", "4a", 0, 0.2708, 0.5905], ["Rh", "4a", 0, 0.4513, 0.7867], ["Al", "4a", 0, 0.0988, 0.3774], ["Al", "4a", 0, 0.2067, 0.8911], ["Al", "4a", 0, 0.2134, 0.2831], ["Al", "4a", 0, 0.3707, 0.5358], ["Al", "4a", 0, 0.4447, 0.1685]], "relaxed_in": "r²SCAN", "starting_structure": "a calculated one from the Alexandria database"}, "ground_state": {"method": "r²SCAN", "program": "our DFT code", "energy_above_hull_meV_per_atom": 104, "magnetic_order": "none"}, "notes_on_the_results": {"notes": ["Within 1.5 eV of the Fermi level the density of states, per eV and atom and averaged over about 0.1 eV, is highest (0.62) at −0.65 eV. Within 1.5 eV of the Fermi level it is lowest (0.30) at the upper end of that range."]}, "run_times": {"this_property": ["Our DFT code, r²SCAN single point with density of states (20 atoms, 486 k-points, 2,560-point k-mesh for the density of states): 7.5 min on 16 vCPUs (Intel Xeon)."]}}